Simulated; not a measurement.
{"formula": "Pd(IO3)2", "space_group": "Pbca", "property": "point defect", "of": {"defect": "interstitial Pd"}, "method": {"name": "HSE06 supercell at one k-point, with the atoms held where r²SCAN+rVV10 left them after a search in PBEsol, and corrected for its size", "program": "VASP 6.6.1, with our DFT code for the band gap and the permittivities, and pydefect 0.10.1 for the correction"}, "notes": ["Charges from +4 to −2 were calculated, in a supercell of 144 atoms whose images lie 11.9 Å apart. There, at one mean-value k-point, away from Γ, VASP relaxed 14 defect structures with PBEsol, and then, with r²SCAN+rVV10, the best at each charge that the defect held. A relaxation stops, often at its first step in the second functional, once it is predicted to gain under 4 meV more in the first or 8 meV in the second, and that gain is counted. One that runs out of steps may have up to 50 meV left. The size correction (after Kumagai and Oba) uses a static permittivity of 8.5 to 9.7 by axis.", "Where Pd has a partly filled d or f shell, its levels are less sure, since its structures and spins come from semilocal functionals, and a hybrid too can misplace such a shell.", "Each charge's spin was chosen at a k-point that splits degenerate levels, and in PBEsol unless another came close there, so a higher one may be the true one. Only its likeliest places were calculated, so a lower one may have been missed. Only the nearest neighbours are listed, so longer bonds may be left out.", "In such a compound of Pd, HSE06's gap may be too wide as well as too narrow, and the levels' depths err with it.", "The remaining notes are on the crystal's structure and ground state.", "In our tests on compounds of Rh, Ir, Pd, Pt or Au with oxygen or a halogen, the gap in r²SCAN+rVV10 was typically 30 to 50% narrower than HSE06's, which may itself be too wide."], "caution": "Some of these results are doubtful; see the notes after them.", "values": {"host_band_gap_eV": 2.85, "stable_charges": [2, 1, 0, -1], "transition_levels": [{"charges": "+2/+1", "above_valence_band_eV": 0.38, "below_conduction_band_eV": 2.48}, {"charges": "+1/0", "above_valence_band_eV": 1.86, "below_conduction_band_eV": 0.99}, {"charges": "0/-1", "above_valence_band_eV": 2.59, "below_conduction_band_eV": 0.27}]}, "structure": {"cell": {"a": 5.858, "b": 5.947, "c": 14.876}, "sites": [["Pd", "4a", 0, 0, 0], ["I", "8c", 0.0355, 0.076, 0.3482], ["O", "8c", 0.1178, 0.6764, 0.6054], ["O", "8c", 0.1849, -0.0138, 0.4495], ["O", "8c", 0.2429, 0.7216, 0.2853]], "relaxed_in": "r²SCAN+rVV10", "starting_structure": "a measured one from the Crystallography Open Database"}, "ground_state": {"method": "r²SCAN+rVV10", "program": "our DFT code", "energy_above_hull_meV_per_atom": 7, "magnetic_order": "none"}, "notes_on_the_results": {"notes": ["VASP then ran HSE06 on four of the defect's structures and on the perfect cell, with the atoms held. Those are the states that were stable in r²SCAN or might become so, with any other spin that lay lowest in PBEsol but that neither of the two could hold, and the hybrid hasn't tested any other charge. The valence-band top is the perfect cell's highest level, moved by r²SCAN's step from its k-point to the true top, and the gap of 2.9 eV is HSE06's by our DFT code. These values leave out spin–orbit coupling, which narrows the ground state's gap by 0.04 eV.", "As the Fermi level rises through the gap, the defect's charge goes from +2 to +1, then 0, then −1. (+2/+1) lies 0.38 eV above the valence-band top and 2.48 eV below the conduction-band bottom. (+1/0) lies 1.86 eV above the valence-band top and 0.99 eV below the conduction-band bottom. (0/−1) lies 2.59 eV above the valence-band top and 0.27 eV below the conduction-band bottom.", "Counting from the valence-band top, the study from r²SCAN+rVV10's energies, in the same gap, has (+2/+1) at 0.70 eV; (+1/0) at 1.61 eV; (0/−1) at 2.29 eV.", "At a charge of +2, it has 3 O at 2.00 to 2.14 Å. At a charge of +1, with one unpaired electron and 74% of the atoms' spin on one Pd, it has 4 O at 2.10 to 2.52 Å. At a charge of 0, it has 3 O at 2.14 to 2.47 Å and 1 I at 2.54 Å. At a charge of −1, with one unpaired electron and 66% of the atoms' spin on one Pd, it has 3 O at 2.13 to 2.46 Å and 1 I at 2.54 Å.", "At a charge of −1, HSE06 leaves a force of 1.0 eV/Å, net of any in the perfect cell, on an atom, so that state might gain up to some tenths of an eV by relaxing."], "on_the_method": {"known_error": "This sort of defect wasn't checked systematically, but donors' levels deeper than 0.1 eV were 0.3 eV from measured ones on average, and anion vacancies' 0.5 eV."}}, "run_times": {"this_property": ["Our DFT code, r²SCAN single point (36 atoms, 18 k-points): 19 s on 4 vCPUs (AMD EPYC).", "Our DFT code, r²SCAN single point (36 atoms, 80 k-points): 33 s on 16 vCPUs (Intel Xeon).", "Our DFT code, r²SCAN single point with band energies, 3 runs (36 atoms, 18 k-points): from 10 s (bands at 10 k-points) to 27 s (bands at 50 k-points) on 16 vCPUs, summing to 51 s.", "Our DFT code, HSE06 single point with band energies (36 atoms, 36 k-points, bands at 4 k-points): 7.5 min on 32 vCPUs (Intel Xeon).", "Our DFT code, r²SCAN single point with band energies (36 atoms, 36 k-points, bands at 4 k-points): 29 s on 16 vCPUs (Intel Xeon).", "Our DFT code, r²SCAN DFPT Γ-point phonons, permittivity and Born charges with their ground state (36 atoms, 32 k-points, further k-points of its own for the field's response): 3.0 min on 16 vCPUs (AMD EPYC).", "pydefect, finite-size charge corrections, 18 runs: 2 to 3 s each on 4 vCPUs (AMD EPYC), summing to 52 s.", "Its runs, timed or not, include those on the perfect crystal, and the semilocal search for the defect's structures."]}}